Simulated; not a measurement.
{"formula": "Cs2CaSnF6", "space_group": "Fm-3m", "property": "Bader charges", "method": {"name": "r²SCAN, with Bader's analysis of the density", "program": "our DFT code", "known_error": "In our tests on over 100 crystals, our DFT code's and VASP's mean charges of an element differed by 0.01 e in the median, and by about 0.3 e at most, in perchlorates, where our DFT code's match a calculation with all the electrons."}, "notes": ["A Bader charge is not an oxidation state: in a salt it's usually smaller, and in an alloy it also counts how the atoms share the space.", "Our own script averages the atoms' charges, and gives any maximum of the density on a bond between two like atoms of a non-metal or metalloid to those atoms.", "The values leave out spin–orbit coupling.", "The remaining notes are on the crystal's structure and ground state.", "The gap of a halide in r²SCAN is typically 25 to 35% too narrow, by our tests."], "structure": {"cell": {"a": 9.258}, "sites": [["Cs", "8c", 0.25, 0.25, 0.25], ["Ca", "4a", 0, 0, 0], ["Sn", "4b", 0.5, 0.5, 0.5], ["F", "24e", 0.2428, 0, 0]], "relaxed_in": "r²SCAN", "starting_structure": "a calculated one from the Open Quantum Materials Database"}, "values": {"mean_charges_e": {"Cs": 0.91, "Ca": 1.66, "Sn": 1.64, "F": -0.85}, "mean_basin_volumes_Å3": {"Cs": 34.3, "Ca": 11.5, "Sn": 18.7, "F": 16.6}}, "ground_state": {"method": "r²SCAN", "program": "our DFT code", "energy_above_hull_meV_per_atom": 74, "magnetic_order": "none"}, "run_times": {"this_property": ["Our DFT code, r²SCAN single point with Bader charges (10 atoms, 6×6×6 k-mesh): 9 s on 4 vCPUs (Intel Xeon)."]}}